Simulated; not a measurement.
{"formula": "Sc2ZrCu4Si4", "space_group": "Immm", "property": "optical response and colour of a metal", "method": {"name": "r²SCAN", "program": "dft", "known_error": "In our tests on 21 metals, its reflectance near 633 nm missed the measured one by 4 percentage points in the median, but by 19 to 28 in copper, TiN and AuAl₂, and in an earlier test by 38 in VN."}, "notes": ["The spectrum is that of independent particles, without local fields or spin–orbit coupling. The free electrons' damping isn't calculated, but taken as 0.1 eV. The transitions between bands are smeared by 0.1 eV, and their lifetimes, which would smooth peaks and dips, are left out.", "A reflectance is a flat surface's at normal incidence, and the colour is that of its mirror reflection in daylight. They and ε are means over polarisations. The film is free-standing and has that mean ε, and the sunlight is AM1.5G. The sphere is far smaller than the wavelength, and a value for a range is a mean over photon energy. The dip is the lowest clear local minimum from 390 to 750 nm, and its place is only rough.", "r²SCAN puts the filled d bands of Cu too high, so any transitions from them begin too low, in a true metal by some tenths of an eV.", "The lowest plasmon is taken as the first energy at which ε₁ rises through zero with an ε₂ under 2, or under 5 if that zero is sharp. The strongest peak of energy loss can lie far higher. Over 8 eV ε₁ often grazes zero, so the plasmon can be many eV wide, and another zero could have counted. Its energy hasn't been tested against measurement."], "values": {"unscreened_plasma_energy_of_free_electrons_eV": 3.23, "least_unscreened_plasma_energy_over_polarisations_eV": 2.86, "polarisation_of_plasmon_and_onset": "along b", "lowest_plasmon_eV": 17.22, "interband_onset_eV": null, "reflectance_percent": {"450 nm": 50, "550 nm": 53, "633 nm": 48, "650 nm": 47}, "permittivity_at_633_nm": {"ε1": 12, "ε2": 19}, "dip_in_reflectance": {"wavelength_nm": 700, "reflectance_percent": 46}, "interband_ε2": {"0.5 eV": 34, "0.75 eV": 25, "1 eV": 23, "1.25 eV": 24, "1.5 eV": 19, "2 eV": 20, "3 eV": 17, "5 eV": 11}, "colour_CIELAB": {"L*": 77, "a*": -3, "b*": 1, "C*": 3}, "sunlight_absorbed_by_an_opaque_piece_percent": 48, "daylight_through_a_10_nm_film_percent": 20, "width_of_hyperbolic_range_eV": 0.0, "absorption_of_a_small_sphere_in_water_um2_per_um3": {"400 to 700 nm": 12, "700 to 1350 nm": 5.5}, "mean_interband_ε2_from_800_to_2500_nm": 24}, "structure": {"cell": {"a": 3.942, "b": 6.375, "c": 12.977}, "sites": [["Sc", "4i", 0, 0, 0.3738], ["Zr", "2b", 0, 0.5, 0.5], ["Cu", "8l", 0, 0.1931, 0.1712], ["Si", "4g", 0, 0.3117, 0], ["Si", "4j", 0.5, 0, 0.2169]], "relaxed_in": "r²SCAN", "starting_structure": "a calculated one from the Open Quantum Materials Database"}, "ground_state": {"method": "r²SCAN", "program": "dft", "energy_above_hull_meV_per_atom": 0, "magnetic_order": "none"}, "notes_on_the_results": {"notes": ["The free electrons' plasma energy is 3.23 eV (3.4 along a, 3.4 along b and 2.9 along c). The plasmon is given for light polarised along b, where the crystal conducts best. That polarisation's ε₁ first rises through zero at 0.92 eV, but with an ε₂ of 22 that is too damped to count as a plasmon. The lowest zero that is sharp, or has little loss, is the plasmon at 17.22 eV.", "Up to 8 eV, the mean ε₂ of the transitions between bands has a local peak of 23 at 2.2 eV. For light polarised along b, the ε₂ of the transitions between bands is already over 1 at 0.3 eV, the lowest energy that is looked at, so no onset is given. A clear window, in which it stays under 1 just above the plasmon, is looked for only where the plasmon lies under 5 eV.", "At 633 nm, depending on the polarisation, it reflects 45% along a, 48% along b and 51% along c, a contrast of 6 points.", "The absorption of a small sphere of it in water has no strong, clear peak between 0.5 and 5 eV, but rises to 44 μm² per μm³ by 5 eV. The sphere's plasmon needs ε₁ near −3.5 and a small ε₂.", "From 2.72 eV to 3.95 eV, ε₁ is negative for one polarisation and positive for another, and that is the widest of several such stretches. But to count as hyperbolic it has to be larger in size than ε₂ in both, and no such range is 0.05 eV wide. Within that stretch it comes nearest at 3.60 eV, where ε is 2.1 + 13i along a, −2.4 + 11i along b and 2.6 + 12i along c."]}, "run_times": {"this_property": ["r²SCAN single point with independent-particle optics (11 atoms, 432 k-points, 66 empty bands): 33 min on 4 vCPUs (AMD EPYC)."]}}